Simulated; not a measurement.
{"fragment": "H", "formula": "H", "face": "θ-CuAl₂(001)", "about": "Part of a network of reactions for the thermal atomic layer deposition of CuAl2 on itself. The slab was cut from the crystal at rev-vdW-DF2's lattice (a = 6.044, c = 4.870 Å), and is 7.1 Å thick, with its lowest 55% of atoms held and Al outermost. In rev-vdW-DF2 it had the lowest surface energy of 29 endings of 9 low-index faces that aren't polar, each in its smallest cell, at chemical potentials midway between those of the film's equilibria with its two neighbouring solids. In rev-vdW-DF2's tests of this slab with Cl, CO and an adatom, a finer k-mesh than the energies' moved an energy of adsorption by up to 0.07 eV (5.8%), a wider cell (where the site was the same) by 0.02 eV (1.8%), and more held layers by 0.10 eV (8.0%), where the percentages are of those energies' mean size. The film is taken to be this form of the crystal, though it may grow in another, or be amorphous.", "method": "Plane-wave PAW DFT. rev-vdW-DF2 made the structures and vibrations, from starts that learned potentials proposed, and r²SCAN+rVV10, optB88-vdW and RPBE are single points on those structures. optB88-vdW is close kin to rev-vdW-DF2, so their agreement shows little, and RPBE has no dispersion, so it binds large fragments too weakly. A star marks what is adsorbed. Each fragment is alone in its cell on a clean face, where a film that grows is crowded and rough. Energies are electronic, with no zero-point energy unless they say so. The slab is Al64Cu24, with its lowest 48 atoms held, in a cell of 1.46 nm² by 22.5 Å, with a dipole correction. Its k-mesh is 3×3 for structures and 3×3 for energies, which are extrapolated from a Gaussian smearing of 0.2 eV. Each energy had a search for lower electronic states. rev-vdW-DF2's also tested for a magnet, and the other methods have spin only where it found one. Free molecules and solids were relaxed in rev-vdW-DF2 too, in cells and meshes of their own, and each method has one cutoff for them and the slab. Atoms count as bonded within 1.22 times the sum of their covalent radii plus 0.1 Å, and hollows of different stacking aren't told apart. Wavenumbers are with the slab held still, so by the reduced mass the stretch of a bond to one of its atoms is too low, by up to about half where that atom is much the lighter.", "search": "The learned potential PET-MAD relaxed 32 starts, which were made by docking it at random sites. Another learned potential relaxed 48 more starts. DFT relaxed 3 of the proposed structures.", "known_errors": ["Against 9 binding energies of H, O and small molecules on Ru, Rh and Ir, derived from measurements, the mean absolute error was 0.33 eV (29% of the mean size) in rev-vdW-DF2, 0.49 (43%) in r²SCAN+rVV10, 0.33 (29%) in optB88-vdW and 0.29 (25%) in RPBE. In rev-vdW-DF2, all of them were too strong. RPBE's error is mostly that of NH₃ and two alkanes, which it binds too weakly or not at all. In rev-vdW-DF2, 7 differences between them of over 0.2 eV (0.61 on average) were 25% off, and 100% had the right sign. So rev-vdW-DF2 missed our pass mark (0.2 eV and 25%, with differences under 50% off and 85% right in sign). Trends between faces are barely tested. No measured case had a halogen, a precursor or a large ligand, or was on Mo or a compound.", "A random 75 early fragments were searched again, about three times as hard and from another seed. In rev-vdW-DF2 that found a state over 0.1 eV lower (3% of a mean formation energy) in 6 of them, by at most 0.8 eV. The larger ones among them had had about 50 to 65 starts on PET-MAD, where later ones have 112."], "formation_energy_eV": {"reaction": "0.5 H2(g) → H*", "rev-vdW-DF2": -0.09, "r²SCAN+rVV10": -0.07, "optB88-vdW": -0.14, "RPBE": -0.03, "range": "0.11 eV, of values near zero (0.07 eV without RPBE)", "signs": "too near zero to tell"}, "in_rev-vdW-DF2": {"bonded": "H to 1 Al", "bonds_to_the_slab_Å": {"H1–Al(s)": [1.61]}, "bader_charge_e": -0.71, "work_function_eV": {"clean": 4.06, "with_it": 4.22}, "largest_move_of_a_slab_atom_Å": 0.49, "wavenumbers_cm-1": "400 410 1714", "poses_and_their_eV_above_it_on_the_structures_mesh": [["H to 1 Al", 0.0], ["H to 2 Al", 0.01], ["H to 1 Al and 1 Cu", 0.48]], "structure_Å": "H1 0.00 0.00 1.95; Al(s) 0.32 -0.31 0.40"}, "run_times": ["a search for a fragment's poses with the learned potential PET-MAD (89 atoms): 40 s on 16 vCPUs (AMD EPYC).", "relaxations with a learned potential, and not DFT (89 atoms): 4 s on one shared H100.", "rev-vdW-DF2 relaxation of a slab, 4 runs (88 to 89 atoms): 45 to 103 s each on 16 vCPUs (AMD EPYC).", "rev-vdW-DF2 single point on a slab, with a search for lower electronic states, 4 runs (88 to 89 atoms): 23 to 221 s each on 16 vCPUs (AMD EPYC).", "r²SCAN+rVV10 single point on a slab, with a search for lower electronic states, 2 runs (88 to 89 atoms): 96 to 99 s each on 16 vCPUs (AMD EPYC).", "optB88-vdW single point on a slab, with a search for lower electronic states, 2 runs (88 to 89 atoms): 28 to 29 s each on 16 vCPUs (AMD EPYC).", "RPBE single point on a slab, with a search for lower electronic states, 2 runs (88 to 89 atoms): 28 to 29 s each on 16 vCPUs (AMD EPYC).", "rev-vdW-DF2 force constants of an adsorbate by finite differences in the DFT code (89 atoms): 94 s on 16 vCPUs (AMD EPYC)."]}